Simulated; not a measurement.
{"formula": "Ca3Au3Zn2", "space_group": "Cmcm", "property": "plasma frequency and Fermi velocity", "method": {"name": "r²SCAN", "program": "The DFT code and BoltzTraP2 26.3.1", "known_error": "In our tests on 28 metals, its plasma frequencies missed the measured ones by 13% in the median and were mostly too high, most of all in the magnets Fe and FeSn, at 1.7 and 2.6 times the measured."}, "notes": ["BoltzTraP2 interpolated the bands from 1930 irreducible k-points. The sums over the Fermi surface are at 300 K, without spin–orbit coupling. The plasma frequency is Drude's, unscreened. All electrons are taken to have one mean free path λ, which isn't calculated. Correlations that make electrons heavier are left out."], "values": {"plasma_frequency_eV": 3.87, "rms_fermi_velocity_1e5_m_per_s": 5.45, "resistivity_times_mean_free_path_1e-16_ohm_m2": 19.6, "lowest_plasma_frequency_eV": 2.97, "highest_plasma_frequency_eV": 4.54, "resistivity_times_mean_free_path_along_best_axis_1e-16_ohm_m2": 14.5, "resistivity_times_mean_free_path_along_worst_axis_1e-16_ohm_m2": 28.7}, "structure": {"cell": {"a": 4.417, "b": 10.871, "c": 14.955}, "sites": [["Ca", "4c", 0, 0.1306, 0.25], ["Ca", "8f", 0, 0.4167, 0.1061], ["Au", "4c", 0, 0.8369, 0.25], ["Au", "8f", 0, 0.1172, 0.0431], ["Zn", "8f", 0, 0.2841, 0.5967]], "relaxed_in": "r²SCAN", "starting_structure": "a calculated one from the Alexandria database"}, "ground_state": {"method": "r²SCAN", "program": "dft", "energy_above_hull_meV_per_atom": 18, "magnetic_order": "none"}, "notes_on_the_results": {"notes": ["The plasma frequency is 4.54 eV along a, 3.93 along c and 2.97 along b, with a root mean square of 3.87. On their own k-mesh, these sums have 0.43 states per eV and atom at the Fermi level.", "The resistivity times λ is 14.5 × 10⁻¹⁶ Ω m² along a, 20.4 along c and 28.7 along b, with a harmonic mean of 19.6."]}, "run_times": {"this_property": ["r²SCAN single point with band energies, 11 runs (16 atoms, 180 k-points): from 15 s (bands at 60 k-points) to 2.3 min (bands at 707 k-points) on 16 vCPUs, summing to 9.7 min.", "BoltzTraP2, band interpolation and Boltzmann transport, 5 runs (16 atoms, 9 bands): from 3 s (60 irreducible k-points) to 21 s (1,930 irreducible k-points) on 4 vCPUs (Intel Xeon), summing to 39 s.", "Together these used 2.6 vCPU-hours."]}}